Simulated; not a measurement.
{"material": "amorphous Cu₆₄La₂₃Al₁₃", "nominal_atomic_percent": {"Al": 13.0, "Cu": 64.0, "La": 23.0}, "how_its_cells_were_made": "The learned potential PET-MAD-S 1.6 cooled 6 melts of about 100 atoms (starting temperature 1600 to 2000 K) at 18 to 22 K/ps, with its pressure corrected to DFT's, to 45% of their starting temperature, and then to 300 K in a few ps. VASP, in r²SCAN at one k-point, without spin, then relaxed each glass's atoms and volume at 0 K. So fast a quench leaves more disorder than a real glass has, and the composition may really crystallise or unmix.", "cell": "Number 3 of 6. One cell's values scatter about the glass's.", "atoms_in_the_cell": {"Al": 13, "Cu": 64, "La": 23}, "structure": {"method": "A learned potential's quench, relaxed in r²SCAN by VASP.", "cubic_cell_side_angstrom": 12.187, "positions_angstrom": {"Al": [[1.25, 4.27, 5.55], [10.1, 4.01, 9.91], [8.12, 10.47, 4.29], [5.5, 4.88, 5.53], [7.68, 6.15, 6.1], [8.66, 5.83, 1.98], [4.95, 3.48, 8.98], [1.71, 5.88, 11.07], [7.32, 0.1, 11.49], [3.49, 5.92, 8.94], [0.71, 8.26, 2.48], [2.3, 2.72, 0.15], [5.91, 6.31, 1.59]], "Cu": [[6.17, 5.33, 7.93], [3.81, 5.86, 0.49], [4.75, 9.28, 6.98], [4.55, 8.31, 0.99], [8.15, 3.41, 2.37], [9.16, 4.98, 7.74], [3.24, 11.21, 6.7], [3.57, 4.27, 10.89], [8.7, 0.73, 5.0], [3.19, 5.79, 4.76], [5.59, 5.84, 10.41], [1.47, 8.41, 10.24], [9.83, 1.8, 3.18], [8.6, 7.27, 4.04], [7.05, 9.68, 7.99], [6.99, 2.81, 4.59], [2.58, 0.1, 12.07], [7.42, 9.97, 10.67], [12.15, 3.89, 11.6], [7.32, 11.88, 8.88], [10.58, 4.09, 1.78], [6.05, 8.09, 11.27], [10.67, 0.92, 7.09], [11.57, 10.94, 6.82], [11.3, 8.67, 9.82], [9.2, 11.06, 0.43], [2.88, 8.29, 8.26], [9.9, 11.48, 2.75], [5.36, 7.83, 8.83], [4.13, 1.2, 8.08], [1.14, 11.68, 5.28], [0.2, 6.47, 4.98], [0.19, 2.05, 5.85], [3.59, 1.74, 10.43], [5.48, 10.46, 0.28], [2.03, 7.75, 0.48], [10.82, 6.76, 2.97], [9.55, 8.98, 11.46], [4.48, 6.82, 6.77], [11.03, 3.31, 7.52], [7.04, 5.25, 3.7], [0.67, 1.3, 11.13], [7.63, 6.31, 11.93], [8.42, 2.07, 10.41], [3.71, 7.61, 10.78], [8.22, 8.69, 6.09], [4.96, 0.6, 0.01], [3.55, 4.34, 6.94], [11.03, 1.75, 9.49], [10.29, 8.94, 7.56], [3.56, 1.34, 1.88], [9.99, 6.83, 6.17], [10.55, 9.23, 1.79], [3.25, 7.22, 2.69], [5.38, 2.73, 6.58], [6.02, 1.45, 9.79], [0.58, 9.1, 7.91], [11.03, 0.2, 4.76], [0.24, 10.79, 3.04], [2.07, 6.27, 6.88], [8.93, 11.09, 6.7], [3.07, 9.84, 11.82], [8.95, 4.26, 12.08], [7.58, 4.41, 9.83]], "La": [[9.94, 11.24, 9.49], [1.39, 11.77, 8.76], [0.23, 10.44, 0.0], [11.02, 6.65, 12.18], [4.35, 3.87, 2.84], [3.25, 10.63, 2.56], [4.65, 10.77, 9.67], [3.1, 1.66, 5.27], [1.19, 5.15, 2.24], [2.23, 8.79, 5.36], [10.9, 9.2, 4.75], [8.07, 2.35, 7.57], [6.12, 3.35, 12.16], [5.68, 8.05, 4.38], [6.89, 0.59, 2.48], [1.49, 3.22, 8.91], [6.0, 11.86, 6.11], [11.95, 6.26, 8.3], [7.64, 8.96, 1.53], [0.63, 1.59, 2.83], [10.11, 4.21, 4.71], [8.29, 7.34, 9.17], [10.32, 1.62, 0.28]]}}, "density": {"method": "The volume that VASP's r²SCAN gave after the learned potential's quench.", "known_error": "Against 31 measured amorphous metals it was 3% high on average, and its root-mean-square error in a change was 9%.", "g_per_cm3": 6.98}, "resistivity": {"method": "Calculated by the Kubo–Greenwood formula, in r²SCAN without spin, by our plane-wave PAW DFT code, at 500 eV on a shifted 3×3×3 mesh. The formula's delta function is broadened to a half-width of 0.1 eV at 1/e of its height. The conductivity is averaged over the axes. The structure is VASP's relaxed one, with no thermal motion, so the temperature enters only by the Fermi function. Spin–orbit coupling, localisation beyond the cell, and a real sample's impurities, voids and surfaces are left out.", "known_error": "It narrowly missed our bar on 93 measured amorphous metals with under 40% of Mn, Fe and Co. It was about 10% low on average, and the root-mean-square error of the logarithm was 26% (32% among films), against 53% for one constant. By a split made afterwards, the 71 that are based on transition metals give 21% against 28%, with 83% of clearly different pairs in the right order, where our bar is 85%. All ten that measure over 300 µΩ cm came out at 0.4 to 0.7 of that. Only one of the 93 held nitrogen, and none was a boride or phosphide of an early transition metal.", "cautions": ["Some of these results are doubtful; see the notes after them."], "at_300_k_microohm_cm": 154.0, "at_other_broadenings_microohm_cm": {"0.05 eV": 171.0, "0.2 eV": 144.0, "0.4 eV": 139.0}, "notes_on_the_results": {"cautions": ["In this cell, the program found no broadening at which the conductivity is level at 300 K.", "Among the checked alloys that were calculated at 100 to 200 µΩ cm, one constant did as well as this method (22%), so a small difference from another such alloy may not be real."]}}, "density_of_states": {"method": "Our sums over the same levels, in r²SCAN without spin, by our plane-wave PAW DFT code, each broadened by exp(−x²/s²) with s = 0.15 eV, and counting both spins.", "known_error": "It wasn't checked against measurements. A measured Sommerfeld coefficient is larger than the bare one, by the electrons' coupling to vibrations and spins.", "at_the_fermi_level_per_ev_and_atom": 0.51}, "run_times": ["r²SCAN ground state and Kubo–Greenwood sums in our DFT code (100 atoms): 382 s on 16 vCPUs (AMD EPYC)."]}